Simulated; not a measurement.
{"formula": "La6TeO12", "space_group": "R-3", "property": "phonon spectrum", "method": {"name": "harmonic phonons by finite displacements in r²SCAN", "program": "The DFT code for the forces and phonopy 4.13 for the interpolation, with our own scripts for the force constants and sums", "known_error": "In our tests of r²SCAN on insulators without moments, the highest optical frequency at Γ, without any longitudinal shift, was typically 1.3% from the measured one (91 crystals) and the entropy at 298 K 1.2% (62), with nine in ten within about 6 and 4%, but one soft polar mode was 30% too low."}, "notes": ["The force constants are from frozen waves at 4 distinct wavevectors, on a superlattice that is at least 13 Å across.", "The LO–TO splitting is from Born charges and ε∞ found by perturbation theory with r²SCAN.", "The sums over the modes are given whether or not the crystal survives to each temperature, and leave out anharmonicity and thermal expansion.", "An instability between the calculated wavevectors could be missed, as could a weak one to a uniform strain.", "The Debye temperature is that of a Debye spectrum with the same mean frequency, and can lie far from the usual one, which rests on the sound waves.", "The dispersion's lines are in the reciprocal axes of the conventional cell, and run from Γ up to the wave that doubles the primitive cell. A point with * is interpolated, which is least sure for the lowest branches, and can make a real mode imaginary. At ζ = 0 the longitudinal modes have their shift for that direction.", "Wavevectors q are in the reciprocal axes of the conventional cell. After ≡ comes the shortest equivalent one.", "The values leave out spin–orbit coupling.", "The remaining notes are on the crystal's structure and ground state.", "The gap in r²SCAN is typically 20 to 30% too narrow, by our tests."], "values": {"has_imaginary_modes": false, "highest_frequency_cm-1": 658, "optical_frequencies_at_gamma_cm-1": [88, 88, 101, 109, 117, 117, 126, 127, 127, 139, 139, 151, 163, 171, 171, 176, 176, 190, 194, 214, 214, 249, 249, 275, 288, 289, 289, 293, 295, 295, 307, 307, 319, 319, 359, 361, 378, 380, 380, 380, 392, 392, 434, 451, 499, 499, 500, 500, 549, 572, 572, 577, 577, 657], "frequencies_at_zone_boundary_cm-1": {"q = (1/2, 0, 1/2)": [65, 66, 71, 74, 88, 96, 97, 119, 119, 124, 127, 129, 133, 143, 146, 148, 171, 175, 175, 181, 186, 195, 211, 216, 248, 258, 270, 277, 280, 287, 287, 292, 300, 319, 323, 334, 345, 356, 379, 380, 380, 386, 386, 404, 415, 462, 466, 480, 509, 509, 523, 561, 561, 575, 588, 624, 658], "q = (0, 1/2, 1)": [69, 73, 78, 89, 96, 98, 105, 107, 114, 118, 128, 130, 131, 140, 147, 152, 156, 169, 174, 178, 181, 193, 208, 217, 253, 265, 267, 271, 279, 280, 288, 300, 306, 312, 325, 329, 349, 351, 362, 378, 380, 388, 390, 397, 429, 465, 468, 482, 505, 514, 518, 555, 564, 572, 589, 632, 658], "q = (0, 0, 3/2) ≡ (0, 1, 1/2)": [80, 80, 96, 98, 98, 106, 109, 109, 115, 115, 119, 125, 125, 128, 142, 142, 161, 165, 165, 172, 183, 205, 208, 208, 249, 249, 268, 268, 281, 286, 292, 292, 303, 326, 326, 339, 344, 354, 354, 371, 371, 390, 390, 398, 438, 461, 485, 485, 499, 499, 507, 561, 570, 570, 616, 616, 657]}, "dispersion_cm-1": {"(ζ, 0, 0)": {"ζ = 0": [0, 0, 0, 88, 88, 101, 109, 117, 118, 126, 127, 127, 139, 151, 160, 163, 171, 171, 176, 179, 190, 194, 214, 214, 249, 250, 275, 288, 289, 289, 293, 295, 302, 307, 307, 319, 359, 361, 373, 378, 380, 380, 392, 392, 434, 451, 494, 499, 499, 500, 507, 549, 572, 577, 577, 635, 657], "ζ = 3/4*": [69, 74, 81, 85, 92, 94, 105, 106, 118, 122, 126, 127, 132, 141, 148, 154, 161, 166, 169, 172, 180, 198, 208, 216, 256, 263, 267, 275, 281, 282, 284, 296, 310, 316, 323, 340, 343, 350, 363, 376, 379, 385, 392, 396, 431, 453, 478, 484, 504, 511, 518, 557, 560, 568, 602, 625, 658], "ζ = 3/2": [69, 73, 78, 89, 96, 98, 105, 107, 114, 118, 128, 130, 131, 140, 147, 152, 156, 169, 174, 178, 181, 193, 208, 217, 253, 265, 267, 271, 279, 280, 288, 300, 306, 312, 325, 329, 349, 351, 362, 378, 380, 388, 390, 397, 429, 465, 468, 482, 505, 514, 518, 555, 564, 572, 589, 632, 658]}, "(ζ, ζ, 0)": {"ζ = 0": [0, 0, 0, 88, 88, 101, 109, 117, 118, 126, 127, 127, 139, 151, 160, 163, 171, 171, 176, 179, 190, 194, 214, 214, 249, 250, 275, 288, 289, 289, 293, 295, 302, 307, 307, 319, 359, 361, 373, 378, 380, 380, 392, 392, 434, 451, 494, 499, 499, 500, 507, 549, 572, 577, 577, 635, 657], "ζ = 1/3*": [55, 59, 85, 87, 93, 103, 106, 111, 112, 119, 123, 130, 131, 142, 145, 155, 160, 171, 174, 180, 183, 196, 204, 221, 254, 261, 271, 273, 274, 285, 288, 296, 306, 309, 327, 334, 346, 354, 369, 378, 380, 387, 388, 403, 419, 458, 480, 485, 504, 511, 518, 557, 561, 574, 588, 632, 658], "ζ = 1/2": [69, 73, 78, 89, 96, 98, 105, 107, 114, 118, 128, 130, 131, 140, 147, 152, 156, 169, 174, 178, 181, 193, 208, 217, 253, 265, 267, 271, 279, 280, 288, 300, 306, 312, 325, 329, 349, 351, 362, 378, 380, 388, 390, 397, 429, 465, 468, 482, 505, 514, 518, 555, 564, 572, 589, 632, 658]}, "(0, 0, ζ)": {"ζ = 0": [0, 0, 0, 88, 88, 101, 109, 117, 117, 126, 127, 127, 139, 139, 163, 169, 171, 171, 176, 176, 191, 194, 214, 214, 249, 249, 288, 289, 289, 291, 295, 295, 307, 307, 319, 319, 345, 361, 376, 378, 380, 380, 392, 392, 433, 434, 489, 499, 499, 500, 500, 572, 572, 577, 577, 616, 657], "ζ = 3/4*": [65, 65, 84, 84, 89, 91, 95, 95, 122, 122, 132, 139, 139, 139, 146, 156, 164, 164, 172, 172, 180, 205, 209, 209, 262, 262, 270, 270, 278, 291, 291, 293, 319, 319, 333, 335, 342, 342, 359, 379, 379, 385, 395, 395, 432, 446, 476, 476, 503, 521, 521, 551, 551, 583, 609, 609, 657], "ζ = 3/2": [80, 80, 96, 98, 98, 106, 109, 109, 115, 115, 119, 125, 125, 128, 142, 142, 161, 165, 165, 172, 183, 205, 208, 208, 249, 249, 268, 268, 281, 286, 292, 292, 303, 326, 326, 339, 344, 354, 354, 371, 371, 390, 390, 398, 438, 461, 485, 485, 499, 499, 507, 561, 570, 570, 616, 616, 657]}}, "density_of_states": {"bin_width_cm-1": 40, "percent_of_modes": [0, 4, 12, 12, 10, 4, 8, 10, 7, 10, 2, 3, 7, 3, 4, 2, 2]}, "mean_frequency_cm-1": 292, "mean_frequency_by_element_cm-1": {"La": 141, "Te": 243, "O": 372}, "debye_temperature_of_the_mean_frequency_K": 561, "widest_gap_cm-1": 26, "branch_groups": [{"branches": 24, "range_cm-1": [0, 221], "kinetic_energy_percent": {"La": 71, "O": 21}}, {"branches": 27, "range_cm-1": [247, 525], "kinetic_energy_percent": {"O": 94}}, {"branches": 5, "range_cm-1": [547, 635], "kinetic_energy_percent": {"O": 94}}, {"branches": 1, "range_cm-1": [656, 658], "kinetic_energy_percent": {"O": 99}}], "zero_point_energy_meV_per_atom": 54.4, "vibrational_free_energy_meV_per_atom": {"50 K": 54, "100 K": 52, "200 K": 41, "298 K": 20, "600 K": -79, "1000 K": -269}, "vibrational_entropy_J_per_K_mol_atoms": {"50 K": 1.8, "100 K": 6.4, "200 K": 15.7, "298 K": 23.3, "600 K": 39.0, "1000 K": 51.3}, "isochoric_heat_capacity_J_per_K_mol_atoms": {"50 K": 3.9, "100 K": 9.8, "200 K": 17.2, "298 K": 20.6, "600 K": 23.7, "1000 K": 24.5}, "isochoric_specific_heat_at_298_K_J_per_g_K": 0.34, "mean_on_site_force_constant_N_per_m": {"La": 203, "Te": 628, "O": 149}, "rms_displacement_along_one_axis_at_298_K_Å": {"La": 0.07, "Te": 0.058, "O": 0.087}, "rms_displacement_along_one_axis_at_0_K_Å": {"La": 0.032, "Te": 0.029, "O": 0.059}, "rms_displacement_by_axis_at_298_K_Å": {"La": {"c": 0.069, "perpendicular to c": 0.071}, "Te": {"c": 0.057, "perpendicular to c": 0.059}, "O": {"c": 0.086, "perpendicular to c": 0.088}}}, "structure": {"cell": {"a": 10.354, "c": 9.928}, "sites": [["La", "18f", 0.0462, 0.2537, 0.649], ["Te", "3a", 0, 0, 0], ["O", "18f", 0.0364, 0.2278, 0.4049], ["O", "18f", 0.0415, 0.176, 0.8932]], "relaxed_in": "r²SCAN", "starting_structure": "a calculated one from the Open Quantum Materials Database"}, "ground_state": {"method": "r²SCAN", "program": "dft", "energy_above_hull_meV_per_atom": 0, "magnetic_order": "none"}, "notes_on_the_results": {"notes": ["The optical frequencies at Γ are without the shift of the longitudinal modes, which takes none above the highest.", "The zone's boundary is listed only where a wave doubles the cell. The softest mode there has 71% of its kinetic energy on La, 16% on Te and 13% on O, and moves the atoms mostly perpendicular to c. La moves furthest."]}, "run_times": {"this_property": ["r²SCAN single point (19 atoms, 4×4×4 k-mesh): 19 s on 4 vCPUs (AMD EPYC).", "r²SCAN single point, 91 runs: from 11 s (19 atoms, 4×4×4 k-mesh) to 30 s (38 atoms, 32 k-points) on 16 vCPUs (AMD EPYC), summing to 33 min.", "r²SCAN DFPT permittivity and Born charges with their ground state (19 atoms, 54 k-points, further k-points of its own for the field's response): 13 s on 16 vCPUs (AMD EPYC).", "phonopy, phonon spectrum and thermal properties from given force constants (19 atoms): 6 s on 4 vCPUs (Intel Xeon).", "phonopy, phonon density of states from given force constants (19 atoms): 2 s on 4 vCPUs (Intel Xeon).", "phonopy, phonon dispersion from given force constants (19 atoms): 2 s on 4 vCPUs (Intel Xeon).", "Together these used 8.8 vCPU-hours."]}}